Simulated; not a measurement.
{"formula": "CrTi2S6", "space_group": "C2/m", "property": "Bader charges", "method": {"name": "r²SCAN+rVV10, with Bader's analysis of the density", "program": "our DFT code", "known_error": "In our tests on over 100 crystals, our DFT code's and VASP's mean charges of an element differed by 0.01 e in the median, and by about 0.3 e at most, in perchlorates, where our DFT code's match a calculation with all the electrons."}, "notes": ["Sites are numbered by element in the order of the structure's list, and are given only where an element's atoms differ by 0.05 e or more.", "A Bader charge is not an oxidation state: in a salt it's usually smaller, and in an alloy it also counts how the atoms share the space.", "Our own script averages the atoms' charges, and gives any maximum of the density on a bond between two like atoms of a non-metal or metalloid to those atoms.", "Electrons between the atoms, as in an electride, count as an atom's unless the density has a maximum there.", "The remaining notes are on the crystal's structure and ground state.", "Without a U, r²SCAN+rVV10 can turn an insulating sulfide or selenide with moments into a metal, as r²SCAN did GaV₄S₈ in our tests, though most such metals had no gap in HSE06 either.", "r²SCAN+rVV10 can give a metal moments that are too large, or that the real one lacks, and can choose the wrong order."], "caution": "The crystal's structure or ground state is in some doubt; see the notes after the results.", "structure": {"cell": {"a": 15.277, "b": 3.379, "c": 7.028, "beta": 108}, "sites": [["Cr", "2a", 0, 0, 0], ["Ti", "4i", 0.338, 0, 0.6728], ["S", "4i", 0.1628, 0, 0.0844], ["S", "4i", 0.169, 0, 0.5775], ["S", "4i", 0.5, 0, 0.7615]], "relaxed_in": "r²SCAN+rVV10", "starting_structure": "a calculated one from the Alexandria database"}, "values": {"mean_charges_e": {"Cr": 1.38, "Ti": 1.84, "S": -0.84}, "charges_of_unlike_sites_e": {"S1": -0.84, "S2": -0.89, "S3": -0.8}, "mean_basin_volumes_Å3": {"Cr": 9.1, "Ti": 8.6, "S": 24.4}}, "ground_state": {"method": "r²SCAN+rVV10", "program": "our DFT code", "energy_above_hull_meV_per_atom": 63, "magnetic_order": "ferromagnetic", "kind_of_order_is_decided_in_this_method": false}, "notes_on_the_results": {"notes": ["The remaining notes are on the crystal's structure and ground state.", "The magnetic order is undecided, since the lowest states are too close to rank with confidence."]}, "run_times": {"this_property": ["Our DFT code, r²SCAN+rVV10 single point with Bader charges (9 atoms, 600 k-points, spin-polarised): 35 s on 16 vCPUs (AMD EPYC)."]}}